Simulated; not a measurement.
{"formula": "Y6Co2Ge", "space_group": "Immm", "property": "electric field gradients and quadrupole couplings", "method": {"name": "r²SCAN", "program": "dft", "known_error": "In our tests on 74 crystals, none a known magnet or with a U, 83 quadrupole couplings lay typically 10% from the measured ones, but small ones can be far off, and in four salts with nearly degenerate d orbitals Fe's Mössbauer splittings were mostly 1.6 to 3 times too large."}, "notes": ["The gradients are for atoms at rest. Vzz is the tensor's principal value of largest size. A coupling is the size of eQVzz/h, for the isotope's tabulated quadrupole moment Q (Stone, IAEA, INDC(NDS)-0833, 2021). A site's number counts its element's sites in the structure's order.", "The gradients are those of the magnetic state, whose order, uneven filling of the orbitals or slight distortion can give a site a gradient or an asymmetry that the structure's symmetry forbids. Where it makes a site's atoms differ, the largest is given. An NQR line leaves out the hyperfine field of that order, which would split it.", "The remaining notes are on the crystal's structure and ground state.", "r²SCAN puts the magnetic metals Cr, Fe and Co too low in energy beside many of their compounds, so one that has been made can seem unstable, most of all where that element is among its competing phases.", "r²SCAN can give a metal moments that are too large, or that the real one lacks, and can choose the wrong order."], "caution": "Some of these results are doubtful; see the notes after them.", "structure": {"cell": {"a": 9.344, "b": 9.636, "c": 9.848}, "sites": [["Y", "8l", 0, 0.3068, 0.2422], ["Y", "8m", 0.1823, 0, 0.1725], ["Y", "8n", 0.2771, 0.3227, 0], ["Co", "4g", 0, 0.1691, 0], ["Co", "4i", 0, 0, 0.3885], ["Ge", "2b", 0, 0.5, 0.5], ["Ge", "2d", 0.5, 0, 0.5]], "relaxed_in": "r²SCAN", "starting_structure": "a calculated one from the Alexandria database"}, "values": {"sites": {"Y1": {"Vzz_1e21_V_per_m2": 5.2, "asymmetry": 0.98}, "Y2": {"Vzz_1e21_V_per_m2": -2.45, "asymmetry": 0.43}, "Y3": {"Vzz_1e21_V_per_m2": -10.8, "asymmetry": 0.26}, "Co1": {"Vzz_1e21_V_per_m2": -3.17, "asymmetry": 0.41, "Vzz_axis": "along a", "isotope": "59Co", "quadrupole_coupling_size_MHz": 32.2, "highest_NQR_line_MHz": 6.78}, "Co2": {"Vzz_1e21_V_per_m2": -5.43, "asymmetry": 0.97, "isotope": "59Co", "quadrupole_coupling_size_MHz": 55.1, "highest_NQR_line_MHz": 10.6}, "Ge1": {"Vzz_1e21_V_per_m2": -5.49, "asymmetry": 0.23, "isotope": "73Ge", "quadrupole_coupling_size_MHz": 26.0, "highest_NQR_line_MHz": 4.32}, "Ge2": {"Vzz_1e21_V_per_m2": 1.23, "asymmetry": 0.43, "isotope": "73Ge", "quadrupole_coupling_size_MHz": 5.84, "highest_NQR_line_MHz": 0.959}}}, "ground_state": {"method": "r²SCAN", "program": "dft", "energy_above_hull_meV_per_atom": 61, "magnetic_order": "antiferromagnetic"}, "notes_on_the_results": {"notes": ["By Löwdin's projections, Co1's d orbitals hold 7.91 electrons, and dxy + dx²−y² − (dxz + dyz)/2 − dz² is −0.02, with z along the axis of Vzz; Co2's d orbitals hold 7.95 electrons, and dxy + dx²−y² − (dxz + dyz)/2 − dz² is −0.01, with z along the axis of Vzz. These counts move charge from anions to cations, so they compare only between sites with like neighbours, and to about 0.03 electron. A positive imbalance makes Vzz more positive, but uneven p orbitals, which aren't counted, often outweigh it.", "At Y1, Y2, Y3, Ge1 and Ge2, a coarser mesh of k-points may change the gradient by up to a quarter, or by 0.04 × 10²¹ V/m² where it is small.", "Where the asymmetry is near 1, Vzz's sign and axis say little."]}, "run_times": {"this_property": ["r²SCAN single point with electric field gradients, 2 runs (36 atoms, spin-polarised): 1.8 min (60 k-points) and 4.1 min (128 k-points) on 16 vCPUs (AMD EPYC).", "r²SCAN single point (36 atoms, 108 k-points, spin-polarised): 4.2 min on 16 vCPUs (AMD EPYC).", "Together these used 2.7 vCPU-hours."]}}